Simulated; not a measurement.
{"formula": "Mg3WO6", "space_group": "R-3", "property": "point defect", "of": {"defect": "Nb on W's site", "site": ["W", "3a", 0, 0, 0]}, "method": {"name": "HSE06 supercell at one k-point, with the atoms held where r²SCAN left them after a search in PBEsol, and corrected for its size", "program": "VASP 6.6.1, with our DFT code for the band gap and the permittivities, and pydefect 0.10.1 for the correction", "known_error": "Only two deep acceptors' levels were checked, which were 0.06 and 0.13 eV deeper than measured; it binds localised holes less deeply than our study in r²SCAN, by up to 2 eV in the widest gaps."}, "notes": ["Where Nb has a partly filled d or f shell, its levels are less sure, since its structures and spins come from semilocal functionals, and a hybrid too can misplace such a shell.", "This Nb has no valence electron left to give once the defect's charge is −1, so at +1 the further holes are on the host's atoms. Only the nearest neighbours are listed, so longer bonds may be left out.", "In such a compound of W, HSE06's gap may be too wide as well as too narrow, and the levels' depths err with it.", "The remaining notes are on the crystal's structure and ground state.", "In a wide-gap oxide of Ti, V, Nb, Ta, Mo or W, the gap in r²SCAN is typically 0 to 15% below the measured edge of absorption, by our tests.", "With spin–orbit coupling a gap in r²SCAN is usually too narrow, so it needn't be nearer the real one than the gap without."], "caution": "Some of these results are doubtful; see the notes after them.", "values": {"host_band_gap_eV": 4.81, "stable_charges": [1, -1], "transition_levels": [{"charges": "+1/-1", "above_valence_band_eV": 0.89, "below_conduction_band_eV": 3.92}]}, "structure": {"cell": {"a": 8.619, "c": 10.155}, "sites": [["Mg", "18f", 0.0423, 0.2698, 0.2075], ["W", "3a", 0, 0, 0], ["W", "3b", 0, 0, 0.5], ["O", "18f", 0.0211, 0.1862, 0.8859], ["O", "18f", 0.0248, 0.1979, 0.3974]], "relaxed_in": "r²SCAN", "starting_structure": "a calculated one from the Alexandria database"}, "ground_state": {"method": "r²SCAN", "program": "our DFT code", "energy_above_hull_meV_per_atom": 33, "magnetic_order": "none"}, "notes_on_the_results": {"notes": ["Charges from +1 to −1 were calculated, in a supercell of 80 atoms whose images lie 10.2 Å apart. There, at one mean-value k-point, away from Γ, VASP relaxed ten defect structures with PBEsol, and then, with r²SCAN, the best at each charge that the defect held. A relaxation stops, often at its first step in the second functional, once it is predicted to gain under 4 meV more in the first or 8 meV in the second, and that gain is counted. One that runs out of steps may have up to 50 meV left. The size correction (after Kumagai and Oba) uses a static permittivity of 15 to 22 by axis. Of two sites it is on the one that is lowest at a charge of −1, by 0.09 eV in PBEsol. Its other charges were started only there, and on another site its levels may differ.", "VASP then ran HSE06 on three of the defect's structures and on the perfect cell, with the atoms held. Those are the states that were stable in r²SCAN or might become so, with any other spin that lay lowest in PBEsol but that neither of the two could hold, and the hybrid hasn't tested any other charge. The valence-band top is the perfect cell's highest level, moved by r²SCAN's step from its k-point to the true top, and the gap of 4.8 eV is HSE06's by our DFT code. These values leave out spin–orbit coupling, which narrows the ground state's gap by 0.10 eV.", "As the Fermi level rises through the gap, the defect's charge goes from +1 to −1. (+1/−1) lies 0.89 eV above the valence-band top and 3.92 eV below the conduction-band bottom. It takes more than one electron at once (negative U), and there the charge 0 lies 0.10 eV higher.", "Counting from the valence-band top, the study from r²SCAN's energies, in the same gap, has (+1/0) unsettled at 0.36 eV; (0/−1) at 1.28 eV. That study's energy at a charge of 0 isn't plain r²SCAN's, whose self-interaction tends to spread a carrier. The trapped hole's energy is taken from its orbital, as calculated in the same structure without that carrier.", "At a charge of −1, it has 6 O at 1.99 Å, where W had 6 O at 1.91 Å. At a charge of +1, it has 6 O at 1.87 to 2.15 Å, where W had 6 O at 1.91 Å, and lies 0.3 Å off the site, and 2 O atoms have moved 0.6 to 0.7 Å off their sites, and two O have formed a bond of 1.55 Å.", "At a charge of +1, HSE06 leaves a force of 0.7 eV/Å, net of any in the perfect cell, on an atom, so that state might gain up to some tenths of an eV by relaxing. With self-interaction taken out, the study in r²SCAN traps a hole 1.28 eV from the valence-band top, at a charge of 0. Methods can differ by half an eV or more on such a carrier, even on one structure."]}, "run_times": {"this_property": ["Our DFT code, r²SCAN single point (20 atoms, 54 k-points): 12 s on 4 vCPUs (AMD EPYC).", "Our DFT code, HSE06 single point with band energies (20 atoms, 3×3×3 k-mesh, bands at 5 k-points): 60 s on 16 vCPUs (AMD EPYC).", "Our DFT code, r²SCAN single point with band energies (20 atoms, 108 k-points, bands at 4 k-points): 12 s on 4 vCPUs (AMD EPYC).", "Our DFT code, r²SCAN DFPT Γ-point phonons, permittivity and Born charges with their ground state (20 atoms, 54 k-points, further k-points of its own for the field's response): 34 s on 16 vCPUs (AMD EPYC).", "pydefect, finite-size charge corrections, 17 runs: 2 to 3 s each on 4 vCPUs (Intel Xeon), summing to 39 s.", "Its runs, timed or not, include those on the perfect crystal, and the semilocal search for the defect's structures."]}}